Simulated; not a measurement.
{"formula": "C16H20O2", "space_group": "P-1", "property": "band gap", "method": {"name": "HSE06, without phonons or spin–orbit coupling, but for the values that name the coupling", "program": "dft", "known_error": ""}, "notes": ["HSE06's band edges were sought on its k-mesh, at points where the ground state's bands lie at or near their edges, and where its own levels pointed to a narrower gap. So a place that symmetry doesn't fix is usually taken from those bands, and is only rough.", "Coordinates of k are in the reciprocal axes of the conventional cell."], "values": {"band_gap_eV": 3.76, "gap_type": "indirect", "valence_top_at": "zone-boundary point k = (0, 0, 0.5)", "conduction_bottom_at": "near k = (0.04, 0.44, 0.17)", "least_direct_gap_eV": 3.82, "least_direct_gap_at": "Γ", "band_gap_with_spin_orbit_eV": 3.76}, "structure": {"cell": {"a": 6.341, "b": 7.364, "c": 7.364, "alpha": 71.6, "beta": 88.06, "gamma": 72.61}, "sites": [["C", "2i", 0.0184, 0.4302, 0.2793], ["C", "2i", 0.0263, 0.9488, 0.2652], ["C", "2i", 0.0664, 0.9777, 0.9253], ["C", "2i", 0.2452, 0.8371, 0.3056], ["C", "2i", 0.2649, 0.3176, 0.3187], ["C", "2i", 0.2925, 0.8582, 0.9738], ["C", "2i", 0.364, 0.2945, 0.1351], ["C", "2i", 0.3808, 0.7911, 0.1608], ["H", "2i", 0.0079, 0.416, 0.8159], ["H", "2i", 0.0613, 0.5629, 0.5887], ["H", "2i", 0.0646, 0.6446, 0.7886], ["H", "2i", 0.0772, 0.0175, 0.6228], ["H", "2i", 0.2795, 0.2148, 0.0744], ["H", "2i", 0.2935, 0.1687, 0.425], ["H", "2i", 0.3167, 0.7832, 0.4517], ["H", "2i", 0.3483, 0.4001, 0.3762], ["H", "2i", 0.3475, 0.4419, 0.0289], ["H", "2i", 0.4471, 0.2966, 0.802], ["O", "2i", 0.4065, 0.8185, 0.8249]], "relaxed_in": "r²SCAN+rVV10", "starting_structure": "a measured one from the Crystallography Open Database"}, "ground_state": {"method": "r²SCAN+rVV10", "program": "dft", "energy_above_hull_meV_per_atom": 133, "band_gap_eV": 3.08, "magnetic_order": "none"}, "notes_on_the_results": {"notes": ["Spin–orbit coupling doesn't change the gap in r²SCAN on this structure, and so is taken not to change HSE06's.", "The remaining notes are on the crystal's structure and ground state.", "Its volume ends 6% smaller than in the measured structure from which it began. The calculation leaves out thermal and zero-point expansion."]}, "run_times": {"this_property": ["HSE06 single point with band energies (38 atoms, 18 k-points, bands at 7 k-points): 13 s on 16 vCPUs (AMD EPYC).", "r²SCAN single point, 2 runs (38 atoms): 6 s (36 k-points) and 9 s (140 k-points) on 16 vCPUs (AMD EPYC).", "r²SCAN single point with band energies, 2 runs (38 atoms, 36 k-points): 7 s (bands at 39 k-points) and 9 s (bands at 150 k-points) on 16 vCPUs (AMD EPYC).", "r²SCAN+SOC single point with band energies (38 atoms, 36 k-points, with a search for the band edges over many further k-points): 21 s on 16 vCPUs (AMD EPYC).", "Together these used 17 vCPU-minutes.", "Of these, the runs added for a study of the band edges with spin–orbit coupling (methods run: r²SCAN, r²SCAN+SOC) used 14 vCPU-minutes.", "A calculation may also rest on runs that weren't added for it."]}}